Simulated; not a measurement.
{"formula": "CdGeAs2", "space_group": "I-42d", "property": "sound speeds, the Debye temperature, and rough estimates of the thermal conductivity", "method": {"name": "Christoffel's equation for sound, starting from the crystal as relaxed in optB86b-vdW", "program": "VASP 6.6.1", "run_in": "optB86b-vdW", "by_quantity": ["Debye temperature, longitudinal speed of sound, transverse speed of sound: optB86b-vdW, from the elastic constants"], "in_general": "The elastic constants, from strained cells in the ground state's own method, give the speeds and the Debye temperature. Cahill's model gives the conductivity of a glass, and Slack's formula a rough one for the crystal, with no scattering calculated and the anharmonicity guessed from Poisson's ratio. In our test on 51 measured crystals, with r²SCAN's elastic constants, Slack's was typically off by a factor of 2.6, either way. The ground state's own program gives the stresses. Our own scripts fit the elastic constants to them, and apply the published formulas."}, "values": {"longitudinal_sound_speed_of_a_polycrystal_in_km/s": 4.13, "shear_sound_speed_of_a_polycrystal_in_km/s": 2.23, "Debye_mean_of_the_sound_speeds_in_km/s": 2.47, "highest_sound_speed_in_any_direction_in_km/s": 4.4, "lowest_sound_speed_in_any_direction_in_km/s": 1.74, "acoustic_impedance_of_a_polycrystal_in_MRayl": 22.5, "Debye_temperature_from_the_elastic_constants_in_K": 249, "least_lattice_thermal_conductivity_at_300_K_by_Cahill's_model_in_W/(m_K)": 0.52, "lattice_thermal_conductivity_at_300_K_by_Slack's_formula_in_W/(m_K)": 3.3}, "structure": {"cell": {"a": 6, "c": 11.35}, "sites": [["Cd", "4a", 0, 0, 0], ["Ge", "4b", 0, 0, 0.5], ["As", "8d", 0.2759, 0.25, 0.125]], "relaxed_in": "optB86b-vdW", "starting_structure": "a calculated one from the Materials Project"}, "notes_on_the_results": {"notes": ["Sound, from the elastic constants by VASP's optB86b-vdW: in a polycrystal 4.13 km/s lengthwise and 2.23 in shear, from a bulk modulus of 56.5 GPa, a shear modulus of 27.1 GPa and a density of 5.44 g/cm³. Its acoustic impedance is 22.5 MRayl.", "The three waves' speeds in km/s are 3.91, 2.61 and 2.55 along a; 3.68, 2.61 and 2.61 along c. Over all directions they range from 1.74 to 4.40.", "Debye temperature: 249 K, from a mean speed of 2.47 km/s, which is over the single crystal's directions and weights the slowest waves most.", "Cahill's model gives 0.52 W/(m K) at 300 K for the conductivity that its lattice would have as a glass, which is roughly the least that it could have.", "Slack's formula gives 3.3 W/(m K) at 300 K, for 8 atoms in the primitive cell and a Grüneisen parameter of 1.73, which is only guessed from Poisson's ratio, 0.29. No scattering of phonons was calculated."]}, "run_times": {"this_calculation": ["The learned potential PET-OMat, finite-difference Hessian to precondition DFT's relaxation, 4 runs (8 atoms): 12 to 13 s each on 4 vCPUs (AMD EPYC), summing to 49 s.", "VASP, optB86b-vdW relaxation in a fixed cell for the elastic constants, 4 runs (8 atoms, 11×11×11 k-mesh): from 9.3 min (2 steps) to 35 min (3 steps) on 16 vCPUs, summing to 87 min.", "Together these used 23 vCPU-hours."]}}